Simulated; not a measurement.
{"material": "amorphous SiO₂/largely crystalline HfO₂ with an oxide layer of 50% Dy and 50% Nb", "family": "dipole layers between amorphous silica and largely crystalline hafnia", "design": {"dopant": "Dy", "codopant": "Nb", "share": 50}, "added_cations_1e14_per_cm2": {"Dy": 3.63, "Nb": 3.63}, "method": "Learned potentials made this structure. NEP89 quenched the two films, and PET-MAD relaxed them, and then, with every mass set to 25 u, melted the middle of the stack at 5000 K, held it at 3200 K for 4.5 ps, cooled it to 1400 K in 9 ps and then to 100 K, and relaxed it. r²SCAN in our DFT code at 500 eV (PAW, Γ point, dipole correction) then relaxed it for up to 12 steps, towards 0.12 eV/Å. Atoms tagged 0 stayed where the potentials put them, and those tagged 2 moved as one body. The undoped stacks' and crystalline oxides' values were calculated beforehand in our DFT code, with the same PAW files. A threshold shift is the vacuum step of a blank, which is the same stack with a layer of HfO₂, less this stack's. The learned potential is poor for open 4f shells, so it melted Y in place of Dy, and only the DFT relaxation tells the two apart. There Dy is trivalent, with its 4f electrons held in the core, so their levels are left out of the gap.", "check_against_measurements": "This method missed its check: for six elements, differences between mean shifts were 0.32 V off, where 0.25 was allowed and predicting no change gives 0.44. That supports a large change's direction, and not its size. The other quantities are unchecked. Measured with Dy alone, in other stacks: about −0.25 V from a 1 nm cap, of which an unknown share reached the interface (Van Elshocht et al., Journal of Vacuum Science and Technology B 27, 209, 2009). No measured shift was compared for Nb.", "limits": "There is no silicon channel, gate metal or fixed charge, and the layer was put at the interface by hand. The potentials have no explicit long-range electrostatics. PET-MAD's energies favour large dipoles more than r²SCAN's do, so it probably exaggerates differences between layers. The slab's free faces can set its gap. The melt's height is fixed by an assumed volume for each oxide, which the added thickness mostly repeats.", "note": "This is one small glass. Its step scatters from glass to glass by 0.6 to 1.2 V, depending on the layer, so only the mean of many is a prediction. A state's shares are as our DFT code divides it among the atoms, and another division would give other shares.", "caution": "Some of these results are doubtful; see the notes after them.", "zero_of_the_shifts": "The blank only adds HfO₂ to HfO₂, which should shift nothing, yet its vacuum step lies 0.26 ± 0.05 V from that of the stack with no layer, for an unknown cause. So the zero of these shifts is unsure by about that much, and those from the blank were mostly more negative than the measured ones.", "threshold_shift_of_all_cells_V": {"mean": -0.308, "standard_error": 0.074, "cells": 126, "mean_from_the_stack_with_no_layer": -0.041}, "r2SCAN": {"vacuum_step_hafnia_less_silica_eV": -1.515, "slab_gap_eV": 3.434, "highest_filled_state_shares": {"O": 0.96, "Si": 0.0, "Hf": 0.04, "Dy": 0.0, "Nb": 0.0}, "lowest_empty_state_shares": {"O": 0.31, "Si": 0.0, "Hf": 0.08, "Dy": 0.01, "Nb": 0.61}, "threshold_shift_V": 0.508, "largest_force_left_eV_per_angstrom": 0.844, "dopants": {"Dy": {"effective_coordination_number": 5.61, "oxygen_bond_angstrom": 2.279, "share_of_its_oxygens_on_Si": 0.3, "share_of_its_oxygens_on_Hf": 0.83}, "Nb": {"effective_coordination_number": 4.81, "oxygen_bond_angstrom": 1.945, "share_of_its_oxygens_on_Si": 0.19, "share_of_its_oxygens_on_Hf": 0.81}}, "Si_O_Si_bridges": 42, "oxygens_on_one_Si": 12, "O_O_bonds": 0}, "structure_from_the_learned_potentials": {"cell_angstrom": [10.5, 10.5, 29.0], "elements": "O Si O Si O O O O O O Si O Si O O O O Si O Si O O O Si O O Si O O O O Si Si Si O O Si O Si O O O O O O O Si Si Si O Si O Si Si O Si O O O O Si O Si Si O O O O O O Si O O Hf O O Hf Hf Hf Hf O Hf O O Hf O Hf Hf Hf Hf O Hf O O O Hf O O Hf Hf O O O O O O O O O O O Hf Hf O O O O O Hf O Hf Hf O Hf Hf O O O Hf O O O O O O O Hf O O O O O O O O Dy O O Nb O O Nb O O O O Dy O O O O O Dy O Nb Dy Nb O", "tags": "011100111010010010100100011001100000111000110001110100000111101111111011211212222112122221111221122112222122121211212221211211122221121111121211111111111111111111111111", "positions_angstrom": [[3.092, 1.121, 7.378], [0.887, 9.253, 10.062], [5.414, 5.751, 9.576], [6.762, 10.439, 10.377], [2.183, 6.984, 5.587], [3.866, 6.94, 7.628], [1.897, 1.92, 9.647], [10.205, 8.23, 9.592], [3.866, 2.405, 11.365], [9.058, 6.115, 8.296], [4.592, 3.247, 12.553], [5.565, 9.463, 7.22], [1.804, 0.98, 8.344], [0.085, 5.69, 10.297], [3.583, 2.873, 5.564], [0.832, 9.074, 6.226], [9.193, 2.094, 10.195], [8.568, 6.41, 6.786], [1.805, 9.946, 8.936], [7.041, 9.083, 7.781], [3.903, 4.361, 7.861], [6.582, 7.449, 13.799], [1.005, 6.893, 7.899], [4.42, 4.039, 6.347], [9.868, 6.897, 5.896], [7.369, 6.018, 11.713], [5.913, 2.345, 15.044], [9.535, 0.22, 5.217], [8.294, 2.97, 7.847], [1.566, 3.788, 11.289], [5.506, 10.142, 11.285], [8.001, 0.454, 5.75], [0.483, 0.132, 5.952], [3.167, 1.306, 5.773], [6.786, 10.088, 5.012], [8.024, 4.979, 6.163], [2.705, 7.003, 11.233], [5.338, 4.479, 11.865], [7.77, 6.523, 13.261], [7.524, 7.674, 7.028], [7.779, 2.079, 5.572], [0.487, 0.898, 7.399], [7.015, 9.144, 9.377], [10.154, 4.648, 12.832], [7.997, 10.326, 7.279], [5.934, 3.531, 6.554], [3.774, 6.914, 5.983], [7.861, 2.6, 9.393], [2.253, 2.345, 11.181], [1.946, 8.406, 10.946], [7.532, 3.424, 6.495], [4.0, 7.251, 12.092], [3.947, 5.738, 8.734], [5.308, 9.598, 5.623], [4.627, 8.132, 5.271], [0.841, 7.464, 6.375], [4.285, 0.281, 5.205], [6.794, 1.357, 9.528], [8.068, 10.484, 11.366], [0.136, 10.432, 10.854], [9.402, 0.886, 11.272], [4.343, 5.45, 5.519], [10.354, 6.7, 9.061], [6.354, 5.097, 10.776], [7.246, 3.931, 10.08], [1.775, 1.447, 12.48], [1.67, 6.239, 12.279], [2.867, 6.064, 9.902], [5.7, 2.421, 13.432], [1.712, 0.873, 5.14], [0.681, 5.062, 11.67], [9.113, 7.488, 13.345], [3.663, 3.107, 21.981], [6.512, 1.431, 18.862], [10.313, 2.773, 18.392], [8.863, 8.353, 23.936], [0.847, 8.857, 17.888], [10.16, 3.102, 23.564], [2.249, 8.355, 22.463], [4.912, 3.103, 23.565], [6.384, 10.103, 22.174], [5.726, 6.513, 19.918], [4.425, 7.933, 19.474], [8.912, 6.602, 21.978], [3.888, 10.182, 19.761], [8.863, 1.355, 23.936], [10.16, 6.602, 23.564], [10.161, 10.102, 23.565], [7.497, 1.353, 22.46], [3.108, 4.436, 15.353], [7.843, 3.016, 18.131], [8.934, 3.349, 19.814], [0.199, 0.249, 17.573], [8.912, 10.102, 21.978], [3.614, 8.356, 23.939], [9.088, 1.586, 16.736], [5.073, 3.656, 15.69], [3.614, 4.859, 23.94], [2.248, 4.856, 22.464], [8.833, 6.741, 19.823], [7.598, 4.964, 20.25], [0.804, 4.853, 23.986], [3.614, 1.356, 23.938], [8.863, 4.854, 23.936], [1.135, 6.605, 22.175], [7.286, 7.967, 20.399], [8.914, 3.103, 21.977], [6.057, 8.352, 23.984], [5.013, 5.78, 18.075], [6.385, 3.102, 22.175], [7.28, 6.856, 18.276], [4.911, 10.102, 23.565], [3.629, 10.408, 15.878], [2.597, 8.747, 16.649], [6.056, 1.352, 23.986], [4.883, 4.771, 20.529], [1.134, 3.103, 22.176], [1.135, 10.105, 22.176], [7.498, 4.853, 22.46], [3.601, 0.502, 17.884], [2.247, 1.354, 22.464], [3.701, 7.235, 17.582], [2.091, 3.613, 16.866], [7.497, 8.353, 22.461], [9.385, 8.823, 14.811], [1.832, 6.578, 18.043], [7.762, 0.304, 17.578], [3.663, 10.104, 21.98], [4.911, 6.602, 23.564], [6.384, 6.602, 22.173], [3.663, 6.606, 21.98], [7.828, 1.651, 20.31], [3.615, 9.195, 14.288], [0.805, 8.353, 23.988], [2.422, 3.854, 19.38], [2.558, 1.365, 20.269], [0.882, 4.826, 18.038], [5.903, 9.986, 18.979], [9.853, 5.037, 16.701], [0.805, 1.352, 23.988], [5.034, 1.45, 20.3], [6.056, 4.852, 23.986], [7.966, 8.615, 16.205], [0.247, 8.037, 15.935], [1.253, 5.36, 14.844], [6.565, 4.511, 17.09], [2.06, 1.039, 15.342], [8.159, 5.321, 14.397], [0.646, 0.921, 13.941], [10.221, 2.772, 15.175], [10.145, 5.097, 19.674], [9.981, 4.6, 14.794], [2.114, 9.232, 19.4], [9.713, 1.457, 12.747], [5.266, 3.065, 18.407], [0.676, 9.576, 13.769], [5.2, 8.768, 12.873], [3.418, 3.758, 13.55], [5.302, 8.557, 16.851], [7.39, 2.568, 15.697], [9.45, 0.349, 15.165], [3.576, 6.335, 15.695], [2.038, 7.637, 14.563], [5.301, 0.93, 15.529], [4.096, 3.196, 19.96], [1.756, 1.706, 18.21], [6.902, 8.794, 17.696], [9.862, 8.044, 18.88]]}, "structure_after_r2SCAN": {"cell_angstrom": [10.5, 10.5, 29.0], "elements": "O Si O Si O O O O O O Si O Si O O O O Si O Si O O O Si O O Si O O O O Si Si Si O O Si O Si O O O O O O O Si Si Si O Si O Si Si O Si O O O O Si O Si Si O O O O O O Si O O Hf O O Hf Hf Hf Hf O Hf O O Hf O Hf Hf Hf Hf O Hf O O O Hf O O Hf Hf O O O O O O O O O O O Hf Hf O O O O O Hf O Hf Hf O Hf Hf O O O Hf O O O O O O O Hf O O O O O O O O Dy O O Nb O O Nb O O O O Dy O O O O O Dy O Nb Dy Nb O", "tags": "011100111010010010100100011001100000111000110001110100000111101111111011211212222112122221111221122112222122121211212221211211122221121111121211111111111111111111111111", "positions_angstrom": [[3.092, 1.121, 7.378], [0.869, 9.262, 10.057], [5.404, 5.768, 9.54], [6.721, 10.476, 10.34], [2.183, 6.984, 5.587], [3.866, 6.94, 7.628], [1.819, 1.957, 9.595], [10.181, 8.278, 9.53], [3.784, 2.564, 11.206], [9.058, 6.115, 8.296], [4.489, 3.321, 12.443], [5.565, 9.463, 7.22], [1.804, 0.98, 8.344], [0.081, 5.757, 10.258], [3.583, 2.873, 5.564], [0.832, 9.074, 6.226], [9.168, 2.084, 10.082], [8.568, 6.41, 6.786], [1.83, 9.963, 8.977], [7.041, 9.083, 7.781], [3.903, 4.361, 7.861], [7.073, 7.927, 13.534], [1.005, 6.893, 7.899], [4.42, 4.039, 6.347], [9.868, 6.897, 5.896], [7.318, 6.158, 11.544], [5.831, 2.502, 14.852], [9.535, 0.22, 5.217], [8.294, 2.97, 7.847], [1.415, 3.764, 11.267], [5.423, 10.154, 11.181], [8.001, 0.454, 5.75], [0.483, 0.132, 5.952], [3.167, 1.306, 5.773], [6.786, 10.088, 5.012], [8.024, 4.979, 6.163], [2.693, 6.97, 11.18], [5.366, 4.535, 11.88], [7.927, 6.64, 12.995], [7.524, 7.674, 7.028], [7.779, 2.079, 5.572], [0.487, 0.898, 7.399], [7.034, 9.171, 9.376], [9.959, 4.698, 12.644], [7.997, 10.326, 7.279], [5.934, 3.531, 6.554], [3.774, 6.914, 5.983], [7.816, 2.608, 9.36], [2.178, 2.371, 11.116], [1.885, 8.364, 10.954], [7.532, 3.424, 6.495], [4.056, 7.219, 11.925], [3.947, 5.738, 8.734], [5.308, 9.598, 5.623], [4.627, 8.132, 5.271], [0.841, 7.464, 6.375], [4.285, 0.281, 5.205], [6.731, 1.386, 9.49], [8.004, 10.557, 11.367], [0.078, 10.43, 10.826], [9.359, 0.923, 11.189], [4.343, 5.45, 5.519], [10.338, 6.745, 9.028], [6.332, 5.12, 10.724], [7.22, 3.936, 10.068], [1.777, 1.417, 12.387], [1.679, 6.193, 12.245], [2.832, 6.013, 9.87], [5.489, 2.34, 13.279], [1.712, 0.873, 5.14], [0.612, 5.087, 11.61], [9.407, 7.326, 13.13], [3.122, 3.267, 21.453], [5.914, 1.64, 18.281], [9.832, 2.719, 17.959], [8.323, 8.514, 23.408], [0.598, 8.89, 17.56], [9.619, 3.262, 23.036], [1.708, 8.515, 21.935], [4.371, 3.263, 23.037], [5.843, 10.263, 21.645], [5.414, 6.46, 19.293], [4.19, 7.989, 18.917], [8.372, 6.762, 21.45], [3.498, 10.278, 19.377], [8.322, 1.516, 23.407], [9.619, 6.762, 23.035], [9.621, 10.262, 23.036], [6.956, 1.513, 21.932], [3.146, 4.552, 15.241], [7.24, 3.271, 17.668], [8.419, 3.427, 19.283], [-0.075, 0.234, 17.18], [8.371, 10.262, 21.45], [3.074, 8.516, 23.411], [8.792, 1.563, 16.398], [5.171, 3.955, 15.342], [3.073, 5.02, 23.412], [1.707, 5.016, 21.936], [8.479, 6.822, 19.352], [7.14, 5.099, 19.801], [0.264, 5.013, 23.458], [3.073, 1.516, 23.41], [8.323, 5.014, 23.408], [0.594, 6.765, 21.647], [6.876, 8.144, 19.738], [8.373, 3.263, 21.449], [5.516, 8.512, 23.456], [4.781, 5.847, 17.423], [5.845, 3.262, 21.647], [7.067, 6.831, 17.761], [4.371, 10.262, 23.037], [3.537, 10.444, 15.578], [2.318, 8.841, 16.222], [5.515, 1.513, 23.458], [4.418, 4.88, 19.967], [0.594, 3.263, 21.648], [0.594, 10.265, 21.648], [6.958, 5.013, 21.932], [3.194, 0.456, 17.521], [1.706, 1.514, 21.936], [3.493, 7.378, 17.08], [1.874, 3.784, 16.606], [6.956, 8.514, 21.932], [9.031, 8.848, 14.526], [1.6, 6.69, 17.584], [7.413, 0.416, 17.302], [3.122, 10.264, 21.452], [4.37, 6.762, 23.036], [5.843, 6.762, 21.645], [3.123, 6.766, 21.452], [7.242, 1.826, 19.774], [3.488, 9.325, 13.945], [0.265, 8.513, 23.46], [1.803, 4.171, 19.158], [2.092, 1.541, 19.702], [0.611, 4.994, 17.695], [5.49, 10.174, 18.594], [9.336, 5.039, 16.38], [0.265, 1.512, 23.46], [4.567, 1.632, 19.852], [5.515, 5.012, 23.458], [7.75, 8.751, 16.061], [-0.087, 8.081, 15.676], [1.007, 5.367, 14.758], [6.856, 5.032, 16.381], [1.926, 1.111, 15.192], [7.909, 5.441, 14.172], [0.529, 0.957, 13.794], [10.202, 2.741, 14.98], [9.675, 5.168, 19.158], [9.855, 4.552, 14.574], [1.79, 9.18, 19.184], [9.703, 1.648, 12.584], [4.39, 3.041, 17.85], [0.471, 9.618, 13.579], [5.174, 8.771, 12.732], [3.309, 3.831, 13.444], [5.072, 8.761, 16.437], [7.399, 2.637, 15.212], [9.191, 0.356, 14.833], [3.357, 6.495, 15.186], [1.651, 7.727, 14.236], [5.134, 1.272, 15.651], [3.522, 3.319, 19.473], [1.404, 1.784, 17.578], [6.62, 8.945, 17.516], [9.616, 8.124, 18.575]]}, "notes_on_the_results": {"known_limit": "Where our DFT code holds a lanthanide's 4f shell in the core, it uses pslibrary's PAW files with an added f projector. That projector was set by agreement with VASP, so a repeat in VASP isn't wholly independent. "}, "run_times": ["melt and quench of 2 cells with the learned potential PET-MAD, 64 runs (168 atoms): 1,987 to 5,715 s each on 4 vCPUs (AMD EPYC, Intel Xeon).", "r²SCAN relaxation in our DFT code, 127 runs (168 atoms): 121 to 622 s each on 16 vCPUs (AMD EPYC, Intel Xeon).", "HSE06 single point in our DFT code, 4 runs (168 atoms): 424 to 1,151 s each on 16 vCPUs (AMD EPYC, Intel Xeon)."]}